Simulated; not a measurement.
{"formula": "HfZr5P6", "space_group": "C2/m", "property": "plasma frequency and Fermi velocity", "method": {"name": "r²SCAN", "program": "The DFT code and BoltzTraP2 26.3.1", "known_error": "In our tests on 28 metals, its plasma frequencies missed the measured ones by 13% in the median and were mostly too high, most of all in the magnets Fe and FeSn, at 1.7 and 2.6 times the measured."}, "notes": ["The sums over the Fermi surface are at 300 K, without spin–orbit coupling. The plasma frequency is Drude's, unscreened. All electrons are taken to have one mean free path λ, which isn't calculated. Correlations that make electrons heavier are left out."], "caution": "Some of these results are doubtful; see the notes after them.", "values": {"plasma_frequency_eV": 5.93, "rms_fermi_velocity_1e5_m_per_s": 7.57, "resistivity_times_mean_free_path_1e-16_ohm_m2": 11.2, "lowest_plasma_frequency_eV": 5.76, "highest_plasma_frequency_eV": 6.12, "resistivity_times_mean_free_path_along_best_axis_1e-16_ohm_m2": 10.6, "resistivity_times_mean_free_path_along_worst_axis_1e-16_ohm_m2": 11.7}, "structure": {"cell": {"a": 6.469, "b": 11.201, "c": 6.465, "beta": 109.46}, "sites": [["Hf", "2a", 0, 0, 0], ["Zr", "2d", 0, 0.5, 0.5], ["Zr", "4g", 0, 0.3325, 0], ["Zr", "4h", 0, 0.1687, 0.5], ["P", "4i", 0.2475, 0, 0.751], ["P", "8j", 0.248, 0.165, 0.2482]], "relaxed_in": "r²SCAN", "starting_structure": "a calculated one from the Alexandria database"}, "ground_state": {"method": "r²SCAN", "program": "dft", "energy_above_hull_meV_per_atom": 49, "magnetic_order": "none"}, "notes_on_the_results": {"notes": ["The plasma frequency is 6.12 eV at 6° from [10−1], 5.91 at 6° from [101] and 5.76 along b, with a root mean square of 5.93. On their own k-mesh, these sums have 0.43 states per eV and atom at the Fermi level.", "The resistivity times λ is 10.6 × 10⁻¹⁶ Ω m² at 7° from [10−1], 11.2 at 7° from [101] and 11.7 along b, with a harmonic mean of 11.2.", "A check of the slopes at some points suggests that the interpolation makes the plasma frequency about 3% too low."]}, "run_times": {"this_property": ["r²SCAN single point with band energies, 25 runs (12 atoms, 6×6×6 k-mesh): from 13 s (bands at 100 k-points) to 60 s (bands at 1,474 k-points) on 16 vCPUs (AMD EPYC), summing to 14 min.", "BoltzTraP2, band interpolation and Boltzmann transport, 4 runs (12 atoms, 7 bands): from 9 s (282 irreducible k-points) to 25 s (2,112 irreducible k-points) on 4 vCPUs (AMD EPYC), summing to 53 s.", "BoltzTraP2, band interpolation and Boltzmann transport, 2 runs (12 atoms, 7 bands): 85 s (5,496 irreducible k-points) and 16 min (16,214 irreducible k-points) on 32 vCPUs.", "Together these used 13 vCPU-hours."]}}